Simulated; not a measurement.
{"formula": "RbCu2VS4", "space_group": "Ama2", "property": "relaxed structure and ground state", "method": {"name": "optB88-vdW", "program": "VASP 6.6.1", "in_general": "The crystal is relaxed with density functional theory in VASP, a plane-wave PAW code, using optB88-vdW, a nonlocal van der Waals functional, with spin. DFT starts from a learned potential's guess (PET-MAD or PET-OMat) where that lies near the starting structure, and from the starting structure too where the guess goes far. A few collinear magnetic orders are tried wherever a moment survives, and the relaxation keeps the starting symmetry unless such an order lowers it. All this is at 0 K, for perfectly ordered crystals, without zero-point energy, spin–orbit coupling or a Hubbard U. VASP gives the energies, forces and stresses, and our own optimiser moves the atoms and the cell, with the stress corrected for the finite cutoff."}, "values": {"volume_Å3_per_atom": 22.66, "density_g_per_cm3": 3.59, "formation_energy_eV_per_atom": -0.919, "band_gap_eV": 1.08, "least_direct_gap_eV": 1.2, "magnetic_order": "none"}, "structure": {"cell": {"a": 7.366, "b": 18.172, "c": 5.418}, "sites": [["Rb", "4b", 0.25, 0.1821, 0], ["Cu", "4a", 0, 0, 0.2663], ["Cu", "4b", 0.25, 0.3929, 0.2455], ["V", "4b", 0.25, 0.391, 0.746], ["S", "4b", 0.25, 0.2944, 0.5115], ["S", "4b", 0.25, 0.4923, 0.5105], ["S", "8c", 0.0056, 0.3908, 0.9803]], "relaxed_in": "optB88-vdW", "starting_structure": "a measured one from the Crystallography Open Database", "before_relaxation": {"space_group": "Ama2", "cell": {"a": 7.382, "b": 18.187, "c": 5.413}, "sites": [["Rb", "4b", 0.25, 0.1822, 0], ["Cu", "4a", 0, 0, 0.2703], ["Cu", "4b", 0.25, 0.3943, 0.2479], ["V", "4b", 0.25, 0.3911, 0.7486], ["S", "4b", 0.25, 0.296, 0.5118], ["S", "4b", 0.25, 0.4924, 0.5159], ["S", "8c", 0.0076, 0.3908, 0.9807]]}}, "measured": ["Measured at an unlisted temperature: a = 7.382 Å, b = 18.187 Å and c = 5.413 Å (Tillinski et al., Acta Crystallographica C, 2001; COD 2011900). The relaxed volume is 0.2% smaller. In the measured cell, the relaxed fractional coordinates put every atom within 0.03 Å of its measured place."], "notes_on_the_results": {"notes": ["Relaxed RbCu₂VS₄: space group Ama2, 16 atoms in the primitive cell, 22.66 Å³ per atom, 3.59 g/cm³", "Neighbours: Rb has 9 S at 3.34 to 3.71 Å [2 more S at 4.20 Å]. Cu1 and Cu2 have 4 S at 2.30 to 2.31 Å and 2 V at 2.71 Å [CuS₄ tetrahedron, angles 103 to 119°]. V has 4 S (1 at 2.17, 2 at 2.20 and 1 at 2.24 Å) and 4 Cu at 2.71 Å [VS₄ tetrahedron]. S1 has 1 V at 2.17 Å, 1 Cu at 2.30 Å (V–S–Cu 75°) and 4 Rb (1 at 3.34, 1 at 3.44 and 2 at 3.71 Å). S2 has 1 V at 2.24 Å, 3 Cu at 2.31 Å and 1 Rb at 3.45 Å. S3 has 1 V at 2.20 Å, 2 Cu at 2.30 Å and 2 Rb at 3.47 and 3.64 Å. The shortest Cu–Cu distance is 3.68 Å.", "Formation energy: −0.919 eV per atom, from bcc Rb (space group Im-3m), fcc Cu (space group Fm-3m), bcc V (space group Im-3m) and orthorhombic S₈ (space group Fddd).", "Magnetism: no moments survive from a start with parallel spins.", "Band gap (optB88-vdW): 1.08 eV, indirect, from the zone-boundary point k = (0, 0.5, 0.5) to Γ. The least direct gap is 1.20 eV, at the zone-boundary point k = (0, 0.5, 0.5). Here k is in the reciprocal axes of the conventional cell."]}, "run_times": {"this_calculation": ["VASP, optB88-vdW single point, 2 runs (16 atoms): 91 s (20 k-points, spin-polarised, light settings) and 96 s (72 k-points) on 32 vCPUs (AMD EPYC).", "The learned potential PET-OMat, finite-difference Hessian to precondition DFT's relaxation (16 atoms): 10 s on 4 vCPUs (AMD EPYC).", "VASP, optB88-vdW relaxation (16 atoms, 20 k-points, 4 steps): 6.2 min on 32 vCPUs (AMD EPYC).", "VASP, optB88-vdW single point with band energies (16 atoms, 36 k-points, bands at 75 k-points): 2.7 min on 32 vCPUs (AMD EPYC).", "Together these used 6.4 vCPU-hours."]}}